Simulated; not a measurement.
{"formula": "InAlBi2", "space_group": "I-42d", "property": "surface energy and work function", "of": {"face": "(1 0 1)", "termination": "half a plane of Bi, with In at 0.73 Å beneath it as cut"}, "method": {"name": "r²SCAN+rVV10 on a slab", "program": "dft", "known_error": "In our r²SCAN tests, work functions were 0.2 eV too low on average and up to 0.7 (37 faces of 16 crystals), and five elements' mean surface energies within 21% of measurement; compounds' are untested."}, "notes": ["The surface stress is rough: in our test on one face of a metal, it went from 0.8 to 1.9 N/m with the mesh and the thickness.", "The cut leaves half of one plane on each side, and a face that ends in a whole plane can have very different values.", "The cut breaks 6.3 In–Bi (2.90 Å) and 2.1 Al–Bi (2.75 Å) bonds per nm², for the two new faces together.", "The slab is bare and stoichiometric. A learned potential (PET-OMat) chose its cut and starting positions, from which r²SCAN+rVV10 relaxed it. A reconstruction may have been missed, and no other thickness was tried.", "The values leave out spin–orbit coupling."], "caution": "Some of these results are doubtful; see the notes after them.", "structure": {"cell": {"a": 6.528, "c": 13.021}, "sites": [["In", "4a", 0, 0, 0], ["Al", "4b", 0, 0, 0.5], ["Bi", "8d", 0.2706, 0.25, 0.125]], "relaxed_in": "r²SCAN+rVV10", "starting_structure": "a calculated one from the Alexandria database", "slab": {"atoms": 48, "thickness_A": 17.5, "surface_cell": {"a": 6.53, "b": 14.57, "gamma": 90.0}}}, "values": {"surface_energy_J_per_m2": 0.57, "work_function_eV": null, "tensile_surface_stress_averaged_over_directions_N_per_m": 1.0, "outer_atoms_move_out_from_slab_middle_A": {"Bi": -0.28}}, "ground_state": {"method": "r²SCAN+rVV10", "program": "dft", "energy_above_hull_meV_per_atom": 13, "magnetic_order": "none"}, "notes_on_the_results": {"notes": ["The crystal has next to no gap, but the slab has one of 0.55 eV, and its Fermi level is taken at the middle of that. So its levels are unreliable, and aren't given as values.", "Relaxing moves In atoms by up to 1.9 Å, so the values are of a face that has rearranged, and may no longer end as it was cut.", "The remaining notes are on the crystal's structure and ground state.", "The ground state's bands, in r²SCAN+rVV10, touch or overlap only slightly, and that functional can close a real gap."]}, "run_times": {"this_property": ["The learned potential PET-OMat, first guess at the structure, which DFT may not use (8 atoms): 8 s on 4 vCPUs (Intel Xeon).", "The learned potential PET-OMat, screening and relaxations of candidate slabs, 4 runs (at most 112 atoms): from 44 s (1 face) to 3.7 min (13 faces) on 16 vCPUs, summing to 7.3 min.", "r²SCAN+rVV10 relaxation in a fixed cell, 5 runs (cell with vacuum): from 37 s (32 atoms, 18 k-points, 5 steps) to 4.7 min (32 atoms, 16 k-points, 17 steps) on 16 vCPUs, summing to 12 min.", "r²SCAN+rVV10 single point, 3 runs: from 76 s (8 atoms, 735 k-points) to 6.0 min (16 atoms, 432 k-points) on 4 vCPUs, summing to 9.3 min.", "r²SCAN+rVV10 single point, 6 runs: from 57 s (16 atoms, 360 k-points) to 6.0 min (48 atoms, 36 k-points, cell with vacuum) on 16 vCPUs (Intel Xeon), summing to 15 min.", "r²SCAN+rVV10 single point with band energies (24 atoms, 49 k-points, bands at 20 k-points, cell with vacuum): 2.8 min on 4 vCPUs (AMD EPYC 9R45).", "r²SCAN+rVV10 single point with band energies, 3 runs (cell with vacuum): from 80 s (32 atoms, 45 k-points, bands at 14 k-points) to 3.2 min (48 atoms, 36 k-points, bands at 14 k-points) on 16 vCPUs, summing to 6.0 min.", "Together these used 12 vCPU-hours.", "These runs were for 5 cuts of its faces together."]}}